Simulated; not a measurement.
{"formula": "Sr2ZnTeS5", "space_group": "Cmc2_1", "property": "Pockels effect", "method": {"name": "r²SCAN perturbation theory for χ⁽²⁾, the Raman tensors, the Born charges and the vibrations at Γ, in a clamped cell at 0 K and at low optical frequency", "program": "The DFT code, with our own scripts for combining those by Veithen, Gonze and Ghosez's formula", "known_error": "In our tests of χ⁽²⁾, from which the electrons' part follows, on CdTe, ZnGeP₂, GaAs and ZnO, whose gaps in r²SCAN are under 1.5 eV, the largest entries were 1.2, 1.2, 1.35 and 3.2 times those measured with infrared light (ZnO's by Zu et al., arXiv:2304.14532), and a smaller entry was far rougher."}, "notes": ["The electrons' response keeps r²SCAN's own gap, which is about 0.9 eV on its k-mesh, though a mesh can miss the band edges. The electrons' part of r doesn't rest on the vibrations, and is given for its own best directions.", "The values leave out spin–orbit coupling."], "caution": "Some of these results are doubtful; see the notes after them.", "structure": {"cell": {"a": 3.979, "b": 17.471, "c": 12.392}, "sites": [["Sr", "4a", 0, 0.097, 0], ["Sr", "4a", 0, 0.1228, 0.3706], ["Zn", "4a", 0, 0.4418, 0.227], ["Te", "4a", 0, 0.2192, 0.6524], ["S", "4a", 0, 0.056, 0.6275], ["S", "4a", 0, 0.2717, 1.0027], ["S", "4a", 0, 0.3004, 0.2953], ["S", "4a", 0, 0.3601, 0.6782], ["S", "4a", 0, 0.499, 0.3913]], "relaxed_in": "r²SCAN", "starting_structure": "a calculated one from the Alexandria database"}, "values": {"largest_r_pm_per_V": null, "largest_n3r_pm_per_V": null, "largest_n3r_over_the_permittivity_along_the_field_pm_per_V": null, "largest_electrons_part_pm_per_V": 4.24, "refractive_indices_for_light_polarised": {"along a": 3.181, "along b": 2.616, "along c": 2.638}}, "ground_state": {"method": "r²SCAN", "program": "dft", "energy_above_hull_meV_per_atom": 52, "magnetic_order": "none"}, "notes_on_the_results": {"notes": ["No r is given. A vibration at Γ is imaginary, at 137i cm⁻¹, so in r²SCAN the crystal would distort, unless zero-point motion or heat holds it. The ions' response is given only at a minimum. That vibration's kinetic energy is 65% S and 34% Te. Moving the atoms along the vibration at 137i cm⁻¹ would lower the space group to Cc.", "The remaining notes are on the crystal's structure and ground state.", "Without spin–orbit coupling, a narrow gap in r²SCAN of a compound of Sb, Te, Hg or Tl can be too wide as well as too narrow."]}, "run_times": {"this_property": ["r²SCAN DFPT Raman tensors and χ⁽²⁾ with their ground state (18 atoms, 24 k-points, 192-point k-mesh for the density and further k-points of its own for the field's response): 45 min on 16 vCPUs (Intel Xeon).", "r²SCAN DFPT Γ-point phonons, permittivity and Born charges with their ground state (18 atoms, 81 k-points, 300-point k-mesh for the density and further k-points of its own for the field's response): 7.5 min on 16 vCPUs (Intel Xeon).", "Together these used 14 vCPU-hours."]}}